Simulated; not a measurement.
{"formula": "Bi12GeO20", "space_group": "I23", "property": "point defect", "of": {"defect": "Bi vacancy"}, "method": {"name": "HSE06 supercell at one k-point, with the atoms held where r²SCAN left them after a search in PBEsol, and corrected for its size", "program": "VASP 6.6.1, with our DFT code for the band gap and the permittivities, and pydefect 0.10.1 for the correction", "known_error": "This sort of defect wasn't checked systematically, but donors' levels deeper than 0.1 eV were 0.3 eV from measured ones on average, and anion vacancies' 0.5 eV."}, "notes": ["Each charge's spin was chosen at a k-point that splits degenerate levels, and in PBEsol unless another came close there, so a higher one may be the true one. Only the nearest neighbours are listed, so longer bonds may be left out.", "In such a compound of Bi, HSE06's gap may be too wide as well as too narrow, and the levels' depths err with it.", "The remaining notes are on the crystal's structure and ground state.", "With spin–orbit coupling a gap in r²SCAN is usually too narrow, so it needn't be nearer the real one than the gap without."], "caution": "Some of these results are doubtful; see the notes after them.", "structure": {"cell": {"a": 10.191}, "sites": [["Bi", "24f", 0.0165, 0.1762, 0.6813], ["Ge", "2a", 0, 0, 0], ["O", "8c", 0.1004, 0.1004, 0.1004], ["O", "8c", 0.3049, 0.3049, 0.3049], ["O", "24f", 0.0127, 0.3663, 0.2514]], "relaxed_in": "r²SCAN", "starting_structure": "a measured one from the Crystallography Open Database"}, "values": {"host_band_gap_eV": 3.62, "stable_charges": [2, 1, -3], "further_charges_may_be_stable": true, "transition_levels": [{"charges": "+2/+1", "above_valence_band_eV": 0.67, "below_conduction_band_eV": 2.95}, {"charges": "+1/-3", "above_valence_band_eV": 1.31, "below_conduction_band_eV": 2.31}]}, "ground_state": {"method": "r²SCAN", "program": "our DFT code", "energy_above_hull_meV_per_atom": 0, "magnetic_order": "none"}, "notes_on_the_results": {"notes": ["Charges from +3 to −3 were calculated, in a supercell of 66 atoms whose images lie 10.2 Å apart. There, at one mean-value k-point, away from Γ, VASP relaxed 49 defect structures with PBEsol, and then, with r²SCAN, the best at each charge that the defect held. A relaxation stops, often at its first step in the second functional, once it is predicted to gain under 4 meV more in the first or 8 meV in the second, and that gain is counted. One that runs out of steps may have up to 50 meV left. The size correction (after Kumagai and Oba) uses a static permittivity of 37.", "VASP then ran HSE06 on seven of the defect's structures and on the perfect cell, with the atoms held. Those are the states that were stable in r²SCAN or might become so, and the hybrid hasn't tested any other charge. The valence-band top is the perfect cell's highest level, moved by r²SCAN's step from its k-point to the true top, and the gap of 3.6 eV is HSE06's by our DFT code. These values leave out spin–orbit coupling, which narrows the ground state's gap by 0.32 eV.", "A hybrid can put a charge's structures and spins in another order than r²SCAN does, and tends to favour bonds between anions. So any other one that r²SCAN had relaxed was to be repeated too, if by r²SCAN's differences of energy it would come within 0.2 eV of being stable in HSE06, within 0.5 eV at a charge that HSE06 hadn't yet run, or within 0.8 eV where it has more such bonds than r²SCAN's choice. That added two runs, at a charge of +1 and 0, but none of them changes the stable states.", "As the Fermi level rises through the gap, the defect's charge goes from +2 to +1, then −3. (+2/+1) lies 0.67 eV above the valence-band top and 2.95 eV below the conduction-band bottom. (+1/−3) lies 1.31 eV above the valence-band top and 2.31 eV below the conduction-band bottom. It takes more than one electron at once (negative U), and there the charge 0 lies 0.01 eV higher, −1 lies 0.30 eV higher and −2 lies 0.43 eV higher.", "Counting from the valence-band top, the study from r²SCAN's energies, in the same gap, has (+2/+1) at 0.63 eV; (+1/−3) at 1.20 eV.", "At a charge of −3, its 3 nearest O (at first 2.08 to 2.22 Å away) move about 0.3 Å outwards. At a charge of +1, with two unpaired electrons and 94% of the atoms' spin on two O, one O atom nearby moves 1.3 Å towards the site, and then has 1 O at 1.24 Å, while one other O atom moves 0.7 Å towards the site. At a charge of +2, with one unpaired electron and 79% of the atoms' spin on two O, one O atom nearby moves 2.1 Å, into the empty site, and then has 2 O at 1.34 to 1.39 Å.", "At a charge of 0, HSE06 leaves a force of 2.0 eV/Å, net of any in the perfect cell, on an atom of a localised state that misses being stable by 0.01 eV, so that state might gain up to some tenths of an eV by relaxing.", "At a charge of +1 at least one starting structure didn't settle, or rearranged the whole cell, and is left out. At a charge of −1 or above, the vacancy's holes can bond the anions around it in many ways. So further starting structures brought those anions together, or moved one towards the empty site. The most promising new structures, if any, were also relaxed in r²SCAN, and count where it finds them clearly lower. A still lower one isn't ruled out.", "The study in r²SCAN has these doubts, which the hybrid hasn't tested. With the Fermi level at the valence-band top, Ge on Bi's site and a distant vacancy of Ge together cost 1.6 eV less, so there this vacancy may turn into such a pair.", "The remaining notes are on the crystal's structure and ground state.", "The ground state's band edges weren't searched for again with spin–orbit coupling, so its gap with that may be too wide.", "Without spin–orbit coupling, a wide gap in r²SCAN of an oxide of Bi is typically within about 10% of the measured edge of absorption."]}, "run_times": {"this_property": ["Our DFT code, r²SCAN single point (33 atoms, 5×5×5 k-mesh): 55 s on 4 vCPUs (Intel Xeon 6975P-C).", "Our DFT code, HSE06 single point with band energies (33 atoms, 3×3×3 k-mesh, bands at 2 k-points): 2.7 min on 16 vCPUs (Intel Xeon).", "Our DFT code, r²SCAN single point with band energies (33 atoms, 32 k-points, bands at 4 k-points): 27 s on 4 vCPUs (AMD EPYC).", "Our DFT code, r²SCAN DFPT Γ-point phonons, permittivity and Born charges with their ground state (33 atoms, 3×3×3 k-mesh, further k-points of its own for the field's response): 2.0 min on 16 vCPUs (AMD EPYC).", "pydefect, finite-size charge corrections, 70 runs: 2 to 5 s each on 4 vCPUs, summing to 3.0 min.", "Its runs, timed or not, include those on the perfect crystal, and the semilocal search for the defect's structures."]}}